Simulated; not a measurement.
{"property": "hyperfine couplings of a paramagnetic defect, as ESR and ENDOR would see them", "host": "3C-SiC", "formula": "SiC", "defect": "Zn on a site of Si", "symbol": "Zn_Si", "charge": 0, "spin_S": "1", "method": "Every coupling is calculated by DFT, and not measured, in the plane-wave PAW program VASP 6.6.1 (a patched build), with the tensors as in Szász, Hornos, Marsman and Gali (Phys. Rev. B 88, 075202). Each is under its method's name: the screened hybrid HSE06; DD-PBE0, an unscreened hybrid with a share of 1/ε∞ = 0.153 of exact exchange (with ε∞ from r²SCAN in our DFT code); the meta-GGA r²SCAN; or the GGA PBEsol. With less exact exchange a trapped carrier tends to spread further. The cell has 216 sites, on r²SCAN's lattice from our DFT code, with the Γ point alone, a cutoff of 400 eV and the PAW files C, Si_GW and Zn_GW. The starting structure and the spin came from an earlier search over sites, shapes and spins, in r²SCAN and HSE06 in our DFT code. HSE06 relaxed it at that spin, aiming at forces under 0.05 eV/Å. Each method was then made self-consistent at that one structure and spin, from HSE06's orbitals. The contact term includes VASP's perturbative term for the core's polarisation at C, which VASP finds with a GGA's potential in every method. It leaves out the frozen core's polarisation at Si and Zn. The calculation is scalar-relativistic, with no spin–orbit coupling, and so has no g shift and no orbital term. It has no vibrations either. Nuclear spins, moments and abundances are from EasySpin's table, after Stone (IAEA INDC(NDS)-0658 and 0650). For Zn the quadrupole moment is from Stone's later table (INDC(NDS)-0833).", "lab_check": "For nuclei other than transition-metal guests' own, the method passed its check against 73 measured couplings of 45 centres: HSE06's median error in a coupling's size was 7%, with 65 within 30%. DD-PBE0's was 7%, r²SCAN's 10% and PBEsol's 19%. HSE06's median error in 16 measured quadrupole couplings' sizes was 8%, and 58 of 71 centres had the point group of their source's model. Signs weren't checked, and many of the measured values were read from abstracts or from others' tables. Another 8 measured centres have no finished calculation.", "known_error": "In tests in HSE06 on a few centres, the largest coupling of the atom with the most spin changed by up to 7% in a cell twice as large (5 centres, in SiC, AlN, Si₃N₄ and HfO₂), by up to 3% with a higher cutoff and finer grids (9 centres), and by under 1% when relaxed further (10). In the first two of those tests, weaker couplings changed by up to 11% and 6%. All of those were at the Γ point. For five more centres in smaller cells of InGaZnO₄, In₂O₃ and ZnO, three of them at a mean-value point, the higher cutoff and finer grids changed none by over 4%. In narrower gaps the spin reaches further, and the errors are larger: for Se⁺ in Si, in PBEsol, 512 sites on a mesh changed the nearest Si's coupling by about 20%, and a weaker one by over a factor of two. Each PAW file was tested on a few small radicals or free ions, against all-electron X2C in PySCF in the same functional, with the coupling's operator by our own code. Each isotope below has VASP's error in a for the worst test with s-like spin, and for the worst with pure p or d spin, whose a comes from polarisation alone, where there was such a test. Those errors are percentages of the all-electron HSE06 value, and a positive one lies on the side away from zero. With p or d spin, much of r²SCAN's and PBEsol's difference from HSE06 in a is this error in the core's treatment, so b and the atoms' spins compare the functionals more fairly. The field gradients weren't tested in that way. Quadrupole couplings of B, Zn, Ga, Ge and In may be somewhat off. Searching 47 defects again, with three times the random moves, found a state that was over 0.1 eV lower at 5 of their 154 stable charges (3%), all in oxides.", "definitions": "Couplings are for H = S·A·I, with the state's whole spin S, and include the sign of the isotope's magnetic moment. The isotropic part a is the contact term. The axial part b is half of the dipolar principal value of largest size, so an axial tensor has a + 2b along its axis and a − b across it. At g = 2, 28.0 MHz splits a line by 1 mT. Vzz is the electric field gradient's principal value of largest size, and η is |Vxx − Vyy|/|Vzz|. In the methods other than HSE06, b and Vzz are from the principal values whose axes lie nearest to HSE06's. An atom's spin is the net spin, in electrons, of all the space that is nearer to it than to any other atom, so a vacancy's is shared among its neighbours. The parts by angular momentum are those within its PAW sphere, which misses much of a diffuse orbital and can take in some of a neighbour's. Places are in Å from the defect's middle. They and the axes are in the Cartesian frame of the primitive cell below. A small v is a vacancy.", "notes": ["No mesh was run in this host to show the one k-point's error. In most centres in 4H-SiC a mesh moves some shell's coupling by over a tenth in PBEsol, so some here are probably as rough."], "structure_in_HSE06": {"in_words": "One Zn lies on a 4-fold site of Si, with 4 C at 1.96 to 2.09 Å.", "atoms_as_element_x_y_z_spin": ["Zn 0.00 0.00 0.00 0.15", "C -1.13 -1.14 1.14 0.03", "C -1.12 1.24 -1.24 0.40", "C 1.25 -1.13 -1.24 0.40", "C 1.25 1.24 1.13 0.40"]}, "spin_on_all_atoms_by_element": {"HSE06": {"C": 1.77, "Si": 0.08, "Zn": 0.15}, "DD-PBE0": {"C": 1.75, "Si": 0.1, "Zn": 0.16}, "r²SCAN": {"C": 1.77, "Si": 0.07, "Zn": 0.15}, "PBEsol": {"C": 1.69, "Si": 0.16, "Zn": 0.15}}, "isotopes": {"⁶⁷Zn": {"I": "5/2", "γ/2π_MHz/T": 2.669, "Q_barn": 0.122, "natural_abundance_percent": 4.1, "tests_on_radicals": {"with s-like spin": {"all_electron_a_in_HSE06_MHz": 577, "VASP's_error_percent": {"HSE06": -2, "r²SCAN": -1, "PBEsol": 0}}, "VASP's_error_in_b_in_HSE06_percent": 3}}, "¹³C": {"I": "1/2", "γ/2π_MHz/T": 10.708, "natural_abundance_percent": 1.07, "tests_on_radicals": {"with s-like spin": {"all_electron_a_in_HSE06_MHz": 288, "VASP's_error_percent": {"HSE06": 1, "r²SCAN": 9, "PBEsol": 5}}, "with pure p spin": {"all_electron_a_in_HSE06_MHz": 83.2, "VASP's_error_percent": {"HSE06": 5, "r²SCAN": 40, "PBEsol": 19}}, "VASP's_error_in_b_in_HSE06_percent": 3}}, "²⁹Si": {"I": "1/2", "γ/2π_MHz/T": -8.465, "natural_abundance_percent": 4.6832, "tests_on_radicals": {"with s-like spin": {"all_electron_a_in_HSE06_MHz": -416, "VASP's_error_percent": {"HSE06": 1, "r²SCAN": -5, "PBEsol": 2}}, "with pure p spin": {"all_electron_a_in_HSE06_MHz": -145, "VASP's_error_percent": {"HSE06": 3, "r²SCAN": -15, "PBEsol": 8}}, "VASP's_error_in_b_in_HSE06_percent": -1}}}, "about_the_shells": "No symmetry was imposed on the runs. The approximate point group has those of the crystal's operations that keep the nearby atoms within 0.07 Å (0.2 Å in a flexible network, if its bonds match), and the main spins and their couplings within 15%, in HSE06 or on a mesh if one was run. Spins and tensors are averaged over it, since the supercell and its k-point often have less symmetry than the defect. Where they split like nuclei by more than that, the group found is too low. A shell is the nuclei of one element that lie about as far from the defect's middle and whose principal values match within about 5% of the largest, by symmetry or by chance. Its values are their mean, and its place, neighbours and axis are those of one of them. Only the defect's own atoms, those with the most spin and the most strongly coupled are given, and none that lies nearly as close to the defect's image in the next cell. The values are for one frozen structure, whose spin can be gathered on fewer atoms than ESR finds. A real centre that hops or tunnels between like distortions shows their average, and one on another of the host's sites may differ.", "approximate_point_group": "C3v", "shells": [{"nucleus": "⁶⁷Zn", "count": 1, "role": "the defect's own", "place_Å": "0.00 0.00 0.00", "from_the_nearest_atom_with_the_most_spin_Å": 2.08, "neighbours": "4 C at 1.96 to 2.09 Å", "spin_on_each_atom": {"HSE06": 0.154, "DD-PBE0": 0.156, "r²SCAN": 0.153, "PBEsol": 0.151}, "spin_in_its_sphere_in_HSE06": {"s": -0.017, "p": 0.107, "d": 0.06}, "isotropic_a_MHz": {"DD-PBE0": -36.8, "r²SCAN": -37.1}, "axial_b_MHz": {"HSE06": -6.06, "DD-PBE0": -5.83, "r²SCAN": -5.63, "PBEsol": -4.98}, "principal_values_in_HSE06_MHz": [-57.8, -39.6, -39.6], "axis_of_b_in_HSE06": "0.58 0.58 -0.58", "quadrupole_coupling_eQVzz/h_MHz": {"HSE06": -35.7, "DD-PBE0": -34.3, "r²SCAN": -33.3, "PBEsol": -29.8}, "η_in_HSE06": 0.0}, {"nucleus": "¹³C", "count": 3, "role": "the one with the most spin in HSE06", "place_Å": "1.25 1.24 1.13", "neighbours": "3 Si at 1.85 to 1.87 Å and 1 Zn at 2.09 Å", "spin_on_each_atom": {"HSE06": 0.4, "DD-PBE0": 0.374, "r²SCAN": 0.364, "PBEsol": 0.304}, "spin_in_its_sphere_in_HSE06": {"s": 0.013, "p": 0.22}, "isotropic_a_MHz": {"DD-PBE0": 17.7, "r²SCAN": 29.6}, "core's_part_of_a_in_HSE06_MHz": -22.5, "axial_b_MHz": {"HSE06": 18.4, "DD-PBE0": 17.1, "r²SCAN": 16.9, "PBEsol": 13.1}, "principal_values_in_HSE06_MHz": [57.9, 4.14, 1.47], "axis_of_b_in_HSE06": "0.53 0.53 0.66"}, {"nucleus": "²⁹Si", "count": 3, "place_Å": "2.25 0.06 -2.25", "from_the_nearest_atom_with_the_most_spin_Å": 1.85, "neighbours": "4 C at 1.85 to 1.89 Å", "spin_on_each_atom": {"HSE06": -0.001, "DD-PBE0": 0.0, "r²SCAN": -0.001, "PBEsol": 0.004}, "spin_in_its_sphere_in_HSE06": {"s": -0.003, "p": -0.006, "d": 0.006}, "isotropic_a_MHz": {"DD-PBE0": 9.86, "r²SCAN": 10.3}, "axial_b_MHz": {"HSE06": 0.18, "DD-PBE0": 0.17, "r²SCAN": 0.23, "PBEsol": 0.16}, "principal_values_in_HSE06_MHz": [11.5, 11.0, 11.0], "axis_of_b_in_HSE06": "0.16 0.97 -0.16"}, {"nucleus": "¹³C", "count": 6, "place_Å": "3.32 -3.23 -1.14", "from_the_nearest_atom_with_the_most_spin_Å": 2.96, "neighbours": "4 Si at 1.89 to 1.90 Å", "spin_on_each_atom": {"HSE06": 0.046, "DD-PBE0": 0.047, "r²SCAN": 0.049, "PBEsol": 0.048}, "spin_in_its_sphere_in_HSE06": {"s": 0.002, "p": 0.028}, "isotropic_a_MHz": {"DD-PBE0": 5.14, "r²SCAN": 7.0}, "core's_part_of_a_in_HSE06_MHz": -2.79, "axial_b_MHz": {"HSE06": 2.6, "DD-PBE0": 2.64, "r²SCAN": 2.74, "PBEsol": 2.57}, "principal_values_in_HSE06_MHz": [10.9, 3.1, 3.02], "axis_of_b_in_HSE06": "-0.67 0.68 0.29"}, {"nucleus": "²⁹Si", "count": 6, "place_Å": "2.23 -2.14 -0.03", "from_the_nearest_atom_with_the_most_spin_Å": 1.87, "neighbours": "4 C at 1.87 to 1.90 Å", "spin_on_each_atom": {"HSE06": 0.008, "DD-PBE0": 0.009, "r²SCAN": 0.007, "PBEsol": 0.013}, "spin_in_its_sphere_in_HSE06": {"s": -0.002, "p": -0.002, "d": 0.009}, "isotropic_a_MHz": {"DD-PBE0": 8.53, "r²SCAN": 8.9}, "axial_b_MHz": {"HSE06": -0.76, "DD-PBE0": -0.77, "r²SCAN": -0.72, "PBEsol": -0.71}, "principal_values_in_HSE06_MHz": [10.8, 10.2, 8.2], "axis_of_b_in_HSE06": "-0.58 0.62 -0.52"}, {"nucleus": "¹³C", "count": 3, "place_Å": "3.33 -1.04 -3.33", "from_the_nearest_atom_with_the_most_spin_Å": 2.95, "neighbours": "4 Si at 1.88 to 1.89 Å", "spin_on_each_atom": {"HSE06": 0.029, "DD-PBE0": 0.031, "r²SCAN": 0.032, "PBEsol": 0.032}, "spin_in_its_sphere_in_HSE06": {"s": 0.002, "p": 0.018}, "isotropic_a_MHz": {"DD-PBE0": 2.86, "r²SCAN": 3.99}, "core's_part_of_a_in_HSE06_MHz": -1.82, "axial_b_MHz": {"HSE06": 1.75, "DD-PBE0": 1.8, "r²SCAN": 1.87, "PBEsol": 1.8}, "principal_values_in_HSE06_MHz": [6.64, 1.45, 1.37], "axis_of_b_in_HSE06": "-0.66 0.37 0.66"}, {"nucleus": "¹³C", "count": 1, "place_Å": "-1.13 -1.14 1.14", "from_the_nearest_atom_with_the_most_spin_Å": 3.36, "neighbours": "3 Si at 1.84 Å and 1 Zn at 1.96 Å", "spin_on_each_atom": {"HSE06": 0.029, "DD-PBE0": 0.034, "r²SCAN": 0.037, "PBEsol": 0.045}, "spin_in_its_sphere_in_HSE06": {"p": 0.018}, "isotropic_a_MHz": {"DD-PBE0": -2.91, "r²SCAN": -0.77}, "core's_part_of_a_in_HSE06_MHz": -1.99, "axial_b_MHz": {"HSE06": -1.13, "DD-PBE0": -1.18, "PBEsol": -1.27}, "principal_values_in_HSE06_MHz": [-5.81, -2.43, -2.43], "axis_of_b_in_HSE06": "0.58 0.58 -0.58"}, {"nucleus": "²⁹Si", "count": 3, "place_Å": "-2.14 0.02 2.15", "from_the_nearest_atom_with_the_most_spin_Å": 3.74, "neighbours": "4 C at 1.84 to 1.90 Å", "spin_on_each_atom": {"HSE06": 0.004, "DD-PBE0": 0.005, "r²SCAN": 0.005, "PBEsol": 0.006}, "spin_in_its_sphere_in_HSE06": {"p": 0.003, "d": 0.001}, "isotropic_a_MHz": {"DD-PBE0": -1.21, "r²SCAN": -1.35}, "axial_b_MHz": {"HSE06": -0.65, "DD-PBE0": -0.7, "r²SCAN": -0.7, "PBEsol": -0.75}, "principal_values_in_HSE06_MHz": [-2.58, -0.72, -0.55], "axis_of_b_in_HSE06": "0.60 -0.52 -0.60"}], "zero_field_splitting": {"about": "It's for H = D(Sz² − S(S+1)/3) + E(Sx² − Sy²), and has only the electrons' magnetic dipole interaction, in one spin-polarised determinant. That leaves out spin–orbit coupling, which matters beside heavier atoms, or where two spins share one atom or a diatomic. It isn't corrected for spin contamination, which can change it by tens of per cent. A D or an E under about 150 MHz can be wholly the supercell's, and where E is near D/3, D's sign means little. Unless symmetry makes it zero, a small E beside a large D is rough, and is given only as a bound. It missed its check against 8 measured centres in diamond, SiC and h-BN: HSE06's median error in D's size was 42%, with 6 too large, and PBEsol's was 23%.", "D_MHz": {"HSE06": 1897, "DD-PBE0": 1818, "r²SCAN": 1851, "PBEsol": 1577}, "size_of_E_MHz": {"HSE06": 0, "DD-PBE0": 0, "r²SCAN": 0, "PBEsol": 0}, "axis_in_HSE06": "0.58 0.58 -0.58"}, "agreement_between_methods": {"about": "Each is against HSE06. The overlap is 1 − Σ|s − s′|/Σ(|s| + |s′|) over all atoms, and is 1 where their spins are the same. The counts and the mean are over the shells above that have a principal value of 5 MHz or more in HSE06, and the mean is of the changes' sizes, in the principal value whose axis lies nearest to that of HSE06's largest.", "DD-PBE0": {"overlap_of_the_atoms'_spins": 0.96, "shells_with_the_same_sign_of_a": "7 of 7", "same_strongest_shell": true, "mean_change_in_the_largest_principal_value_percent": 9}, "r²SCAN": {"overlap_of_the_atoms'_spins": 0.94, "shells_with_the_same_sign_of_a": "7 of 7", "same_strongest_shell": true, "mean_change_in_the_largest_principal_value_percent": 16}, "PBEsol": {"overlap_of_the_atoms'_spins": 0.85, "shells_with_the_same_sign_of_a": "7 of 7", "same_strongest_shell": true, "mean_change_in_the_largest_principal_value_percent": 32}}, "host_crystal": {"space_group": "F-43m", "primitive_cell_Å": ["2.1783 -2.1783 0.0000", "-2.1783 0.0000 -2.1783", "2.1783 2.1783 0.0000"], "supercell_matrix": [[-3, 0, 3], [-3, 0, -3], [-3, -6, -3]], "nearest_image_Å": 13.1}, "run_times": ["a rough start in PBEsol or PBEsol+U, an HSE06 relaxation, and the couplings in HSE06 and then in the three other methods, in VASP (216 atoms): 6,996 s on 16 vCPUs (AMD EPYC)."]}